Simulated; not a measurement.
{"series": "Wet etching of Si(SiH₃)₂(OH)–SiH₃, with no further water molecules", "what_changes": "the etchant", "about": "These values are gathered from the members' own records, and the series may have further members that aren't given here. A pair of members is compared in the methods that have both. The methods disagree on it if two put it in opposite orders, each by more than any stated margin, and it's otherwise too close to tell if one is within that margin. Signs are counted likewise. A percentage is null where the mean size is within the margin. Agreement between methods doesn't show that they're right.", "quantities": [{"quantity": "the free-energy barrier at 25 °C, in kJ/mol, as the largest rise from the separate reactants, their complex or an intermediate", "methods_and_checks": ["Each cluster is a free molecule, whose name gives the bond that breaks after a dash, or as atoms 1 and 2 of its SMILES, and one step's rate isn't a film's etch rate. The functionals' values are def2-TZVPD single points by PySCF 2.15.1, in SMD water unless another continuum is named, on B3LYP-D4's structures, which a learned potential proposed, and with B3LYP-D4's vibrations. Any CCSD(T) is Psi4 1.11's DLPNO, with MP2's correction to the basis limit and ωB97M-V's solvation. The separate reactants are the cluster alone, and the etchant with its waters, each at 1 mol/L but for water, which is pure. Every method's barrier is along the path whose top is the lowest found by ωB97M-V, though it may start from a minimum beside that path, and every method's highest free energy is on that same path, which needn't be the lowest by the other methods. These calculations missed their check against measurements. ωB97M-V's barriers are 13 kJ/mol (17%) off on average for molecules in water, and order 49 of 53 clearly different pairs rightly, but its differences are about as far off as the measured ones are large. Against films' etch rates it's 27 kJ/mol (30%) off for Si, Ge and their compounds, and 44 (54%) too low for metals' oxides. It orders only 24 of 35 clear pairs of films rightly, and wrongly makes nitride faster than silica in dilute HF, and Ge slower than Si in H₂O₂.", {"for": ["OH⁻", "F⁻", "HF₂⁻", "HO₂⁻, as an oxidant"], "about": "The continuum alone hydrates a small ion too weakly, so with few waters the separate reactants lie too high, by tens of kJ/mol where there are none, and the levels above them are too low. The barrier can still be much higher, with so little water to carry a proton or hydrate the group that leaves."}, {"for": ["OH⁻"], "about": "Water's own path also runs in such a bath, so a barrier above water's doesn't mean that this etchant slows the step."}, {"for": ["H₂O₂, as an oxidant", "HO₂⁻, as an oxidant"], "about": "In our oxidations by peroxides, ωB97M-V is on average 14 kJ/mol (about 12% of the barrier) above CCSD(T) at 100 highest saddles whose O–O is over 1.7 Å, by up to 49, but on average level with it at 292 shorter ones. So a barrier with a long O–O is probably too high, and its choice between two mechanisms with unlike O–O lengths is unreliable."}, {"for": ["H₂O₂, as an oxidant", "HO₂⁻, as an oxidant"], "about": "The products' complex is the lowest oxidised form that was found, which may lie further steps beyond the last saddle."}], "members": [{"member": "water", "note": "Direct. Its record lists a doubt.", "ωB97M-V": 146.4, "PBE0-D3(BJ)": 149.6, "r²SCAN-D4": 149.1, "LC-ωPBE-D3(BJ)": 162.3, "CCSD(T)": 161.0, "ωB97M-V in C-PCM": 149.4}, {"member": "OH⁻", "note": "Associative.", "ωB97M-V": 58.1, "PBE0-D3(BJ)": 66.7, "r²SCAN-D4": 65.8, "LC-ωPBE-D3(BJ)": 62.3, "CCSD(T)": 66.3, "ωB97M-V in C-PCM": 56.3}, {"member": "HF", "note": "Direct.", "ωB97M-V": 160.6, "PBE0-D3(BJ)": 162.9, "r²SCAN-D4": 146.3, "LC-ωPBE-D3(BJ)": 165.7, "CCSD(T)": 177.0, "ωB97M-V in C-PCM": 163.1}, {"member": "F⁻", "note": "Associative.", "ωB97M-V": 27.8, "PBE0-D3(BJ)": 33.3, "r²SCAN-D4": 30.9, "LC-ωPBE-D3(BJ)": 42.5, "CCSD(T)": 27.4, "ωB97M-V in C-PCM": 26.9}, {"member": "HF₂⁻", "note": "Associative.", "ωB97M-V": 60.2, "PBE0-D3(BJ)": 70.7, "r²SCAN-D4": 64.4, "LC-ωPBE-D3(BJ)": 86.5, "CCSD(T)": 63.6, "ωB97M-V in C-PCM": 57.4}, {"member": "H₂O₂, as an oxidant", "note": "Oxidation in one step. Its record lists a doubt.", "ωB97M-V": 150.8, "PBE0-D3(BJ)": 127.1, "r²SCAN-D4": 82.2, "LC-ωPBE-D3(BJ)": 180.7, "CCSD(T)": 125.9, "ωB97M-V in C-PCM": 150.6}, {"member": "HO₂⁻, as an oxidant", "note": "Oxidation in several steps.", "ωB97M-V": 38.2, "PBE0-D3(BJ)": 50.0, "r²SCAN-D4": 46.4, "LC-ωPBE-D3(BJ)": 44.7, "CCSD(T)": 43.0, "ωB97M-V in C-PCM": 42.6}], "agreement": {"margin": 4.0, "all methods": {"on_each_member's_sign": {"agree": 7, "disagree": 0}, "on_each_pair's_order": {"agree": 16, "disagree": 2, "too_close_to_tell": 3}}, "PBE0-D3(BJ) against ωB97M-V": {"on_each_member's_sign": {"agree": 7, "disagree": 0}, "on_each_pair's_order": {"agree": 19, "disagree": 1, "too_close_to_tell": 1}, "mean_difference": 2.6, "mean_absolute_difference_as_percent_of_the_mean_size": 10.2, "mean_absolute_difference_in_changes_between_members_as_percent_of_their_mean_size": 18.0}, "r²SCAN-D4 against ωB97M-V": {"on_each_member's_sign": {"agree": 7, "disagree": 0}, "on_each_pair's_order": {"agree": 18, "disagree": 1, "too_close_to_tell": 2}, "mean_difference": -8.14, "mean_absolute_difference_as_percent_of_the_mean_size": 16.9, "mean_absolute_difference_in_changes_between_members_as_percent_of_their_mean_size": 38.8}, "LC-ωPBE-D3(BJ) against ωB97M-V": {"on_each_member's_sign": {"agree": 7, "disagree": 0}, "on_each_pair's_order": {"agree": 17, "disagree": 1, "too_close_to_tell": 3}, "mean_difference": 14.7, "mean_absolute_difference_as_percent_of_the_mean_size": 16.0, "mean_absolute_difference_in_changes_between_members_as_percent_of_their_mean_size": 18.1}, "CCSD(T) against ωB97M-V": {"on_each_member's_sign": {"agree": 7, "disagree": 0}, "on_each_pair's_order": {"agree": 19, "disagree": 1, "too_close_to_tell": 1}, "mean_difference": 3.16, "mean_absolute_difference_as_percent_of_the_mean_size": 11.3, "mean_absolute_difference_in_changes_between_members_as_percent_of_their_mean_size": 22.3}, "ωB97M-V in C-PCM against ωB97M-V": {"on_each_member's_sign": {"agree": 7, "disagree": 0}, "on_each_pair's_order": {"agree": 19, "disagree": 0, "too_close_to_tell": 2}, "mean_difference": 0.6, "mean_absolute_difference_as_percent_of_the_mean_size": 2.4, "mean_absolute_difference_in_changes_between_members_as_percent_of_their_mean_size": 4.9}}}, {"quantity": "the path's highest free energy above the separate reactants at 25 °C, in kJ/mol", "methods_and_checks": ["Each cluster is a free molecule, whose name gives the bond that breaks after a dash, or as atoms 1 and 2 of its SMILES, and one step's rate isn't a film's etch rate. The functionals' values are def2-TZVPD single points by PySCF 2.15.1, in SMD water unless another continuum is named, on B3LYP-D4's structures, which a learned potential proposed, and with B3LYP-D4's vibrations. Any CCSD(T) is Psi4 1.11's DLPNO, with MP2's correction to the basis limit and ωB97M-V's solvation. The separate reactants are the cluster alone, and the etchant with its waters, each at 1 mol/L but for water, which is pure. Every method's barrier is along the path whose top is the lowest found by ωB97M-V, though it may start from a minimum beside that path, and every method's highest free energy is on that same path, which needn't be the lowest by the other methods. These calculations missed their check against measurements. ωB97M-V's barriers are 13 kJ/mol (17%) off on average for molecules in water, and order 49 of 53 clearly different pairs rightly, but its differences are about as far off as the measured ones are large. Against films' etch rates it's 27 kJ/mol (30%) off for Si, Ge and their compounds, and 44 (54%) too low for metals' oxides. It orders only 24 of 35 clear pairs of films rightly, and wrongly makes nitride faster than silica in dilute HF, and Ge slower than Si in H₂O₂.", {"for": ["OH⁻", "F⁻", "HF₂⁻", "HO₂⁻, as an oxidant"], "about": "The continuum alone hydrates a small ion too weakly, so with few waters the separate reactants lie too high, by tens of kJ/mol where there are none, and the levels above them are too low. The barrier can still be much higher, with so little water to carry a proton or hydrate the group that leaves."}, {"for": ["OH⁻"], "about": "Water's own path also runs in such a bath, so a barrier above water's doesn't mean that this etchant slows the step."}, {"for": ["H₂O₂, as an oxidant", "HO₂⁻, as an oxidant"], "about": "In our oxidations by peroxides, ωB97M-V is on average 14 kJ/mol (about 12% of the barrier) above CCSD(T) at 100 highest saddles whose O–O is over 1.7 Å, by up to 49, but on average level with it at 292 shorter ones. So a barrier with a long O–O is probably too high, and its choice between two mechanisms with unlike O–O lengths is unreliable."}, {"for": ["H₂O₂, as an oxidant", "HO₂⁻, as an oxidant"], "about": "The products' complex is the lowest oxidised form that was found, which may lie further steps beyond the last saddle."}], "members": [{"member": "water", "ωB97M-V": 146.4, "PBE0-D3(BJ)": 149.6, "r²SCAN-D4": 149.1, "LC-ωPBE-D3(BJ)": 162.3, "CCSD(T)": 161.0, "ωB97M-V in C-PCM": 149.4}, {"member": "OH⁻", "ωB97M-V": 4.8, "PBE0-D3(BJ)": 7.6, "r²SCAN-D4": 0.1, "LC-ωPBE-D3(BJ)": 12.7, "CCSD(T)": 10.7, "ωB97M-V in C-PCM": -20.1}, {"member": "HF", "ωB97M-V": 160.6, "PBE0-D3(BJ)": 162.9, "r²SCAN-D4": 146.3, "LC-ωPBE-D3(BJ)": 165.7, "CCSD(T)": 177.0, "ωB97M-V in C-PCM": 163.1}, {"member": "F⁻", "ωB97M-V": -16.3, "PBE0-D3(BJ)": -9.5, "r²SCAN-D4": -20.9, "LC-ωPBE-D3(BJ)": 8.1, "CCSD(T)": -11.1, "ωB97M-V in C-PCM": -16.4}, {"member": "HF₂⁻", "ωB97M-V": 60.2, "PBE0-D3(BJ)": 70.7, "r²SCAN-D4": 63.1, "LC-ωPBE-D3(BJ)": 86.5, "CCSD(T)": 63.6, "ωB97M-V in C-PCM": 57.4}, {"member": "H₂O₂, as an oxidant", "ωB97M-V": 150.8, "PBE0-D3(BJ)": 127.1, "r²SCAN-D4": 82.2, "LC-ωPBE-D3(BJ)": 180.7, "CCSD(T)": 125.9, "ωB97M-V in C-PCM": 150.6}, {"member": "HO₂⁻, as an oxidant", "ωB97M-V": 9.3, "PBE0-D3(BJ)": 13.3, "r²SCAN-D4": 3.5, "LC-ωPBE-D3(BJ)": 17.2, "CCSD(T)": 11.9, "ωB97M-V in C-PCM": -7.2}], "agreement": {"margin": 4.0, "all methods": {"on_each_member's_sign": {"agree": 4, "disagree": 3}, "on_each_pair's_order": {"agree": 16, "disagree": 2, "too_close_to_tell": 3}}, "PBE0-D3(BJ) against ωB97M-V": {"on_each_member's_sign": {"agree": 7, "disagree": 0}, "on_each_pair's_order": {"agree": 20, "disagree": 1}, "mean_difference": 0.843, "mean_absolute_difference_as_percent_of_the_mean_size": 9.7, "mean_absolute_difference_in_changes_between_members_as_percent_of_their_mean_size": 11.8}, "r²SCAN-D4 against ωB97M-V": {"on_each_member's_sign": {"agree": 5, "disagree": 0, "too_close_to_tell": 2}, "on_each_pair's_order": {"agree": 18, "disagree": 1, "too_close_to_tell": 2}, "mean_difference": -13.2, "mean_absolute_difference_as_percent_of_the_mean_size": 18.9, "mean_absolute_difference_in_changes_between_members_as_percent_of_their_mean_size": 26.0}, "LC-ωPBE-D3(BJ) against ωB97M-V": {"on_each_member's_sign": {"agree": 6, "disagree": 1}, "on_each_pair's_order": {"agree": 19, "disagree": 1, "too_close_to_tell": 1}, "mean_difference": 16.8, "mean_absolute_difference_as_percent_of_the_mean_size": 21.4, "mean_absolute_difference_in_changes_between_members_as_percent_of_their_mean_size": 13.3}, "CCSD(T) against ωB97M-V": {"on_each_member's_sign": {"agree": 7, "disagree": 0}, "on_each_pair's_order": {"agree": 19, "disagree": 1, "too_close_to_tell": 1}, "mean_difference": 3.31, "mean_absolute_difference_as_percent_of_the_mean_size": 13.3, "mean_absolute_difference_in_changes_between_members_as_percent_of_their_mean_size": 15.7}, "ωB97M-V in C-PCM against ωB97M-V": {"on_each_member's_sign": {"agree": 5, "disagree": 2}, "on_each_pair's_order": {"agree": 19, "disagree": 0, "too_close_to_tell": 2}, "mean_difference": -5.57, "mean_absolute_difference_as_percent_of_the_mean_size": 9.1, "mean_absolute_difference_in_changes_between_members_as_percent_of_their_mean_size": 13.0}}}, {"quantity": "the free energy of the whole reaction with the neutral reagent, between separate molecules with no explicit water at 25 °C, in kJ/mol", "methods_and_checks": ["Each cluster is a free molecule, whose name gives the bond that breaks after a dash, or as atoms 1 and 2 of its SMILES, and one step's rate isn't a film's etch rate. The functionals' values are def2-TZVPD single points by PySCF 2.15.1, in SMD water unless another continuum is named, on B3LYP-D4's structures, which a learned potential proposed, and with B3LYP-D4's vibrations. Any CCSD(T) is Psi4 1.11's DLPNO, with MP2's correction to the basis limit and ωB97M-V's solvation. The separate reactants are the cluster alone, and the etchant with its waters, each at 1 mol/L but for water, which is pure.", "Against eight measured equilibria, ωB97M-V's net reactions are 28 kJ/mol (109%) too favourable for the four in which HF replaces a borate's OH, and 6 (47%) off on average for the rest.", {"for": ["HF"], "about": "Against the NBS tables (Wagman et al., J. Phys. Chem. Ref. Data 11, Suppl. 2, 1982), ωB97M-V in SMD hydrates a lone HF 14 kJ/mol (43%) too weakly, and a water 4 kJ/mol (16%) too strongly, which by itself makes the side with HF too high."}], "members": [{"member": "water", "ωB97M-V": -99.7, "PBE0-D3(BJ)": -76.8, "r²SCAN-D4": -91.1, "LC-ωPBE-D3(BJ)": -84.8, "CCSD(T)": -93.1, "ωB97M-V in C-PCM": -104.0}, {"member": "HF", "ωB97M-V": -133.3, "PBE0-D3(BJ)": -108.3, "r²SCAN-D4": -126.1, "LC-ωPBE-D3(BJ)": -116.9, "CCSD(T)": -126.3, "ωB97M-V in C-PCM": -134.7}, {"member": "H₂O₂, as an oxidant", "ωB97M-V": -517.2, "PBE0-D3(BJ)": -489.3, "r²SCAN-D4": -503.6, "LC-ωPBE-D3(BJ)": -505.8, "CCSD(T)": -525.8, "ωB97M-V in C-PCM": -519.5}], "agreement": {"margin": 4.0, "all methods": {"on_each_member's_sign": {"agree": 3, "disagree": 0}, "on_each_pair's_order": {"agree": 3, "disagree": 0}}, "PBE0-D3(BJ) against ωB97M-V": {"on_each_member's_sign": {"agree": 3, "disagree": 0}, "on_each_pair's_order": {"agree": 3, "disagree": 0}, "mean_difference": 25.3, "mean_absolute_difference_as_percent_of_the_mean_size": 10.1, "mean_absolute_difference_in_changes_between_members_as_percent_of_their_mean_size": 1.2}, "r²SCAN-D4 against ωB97M-V": {"on_each_member's_sign": {"agree": 3, "disagree": 0}, "on_each_pair's_order": {"agree": 3, "disagree": 0}, "mean_difference": 9.8, "mean_absolute_difference_as_percent_of_the_mean_size": 3.9, "mean_absolute_difference_in_changes_between_members_as_percent_of_their_mean_size": 1.5}, "LC-ωPBE-D3(BJ) against ωB97M-V": {"on_each_member's_sign": {"agree": 3, "disagree": 0}, "on_each_pair's_order": {"agree": 3, "disagree": 0}, "mean_difference": 14.2, "mean_absolute_difference_as_percent_of_the_mean_size": 5.7, "mean_absolute_difference_in_changes_between_members_as_percent_of_their_mean_size": 1.2}, "CCSD(T) against ωB97M-V": {"on_each_member's_sign": {"agree": 3, "disagree": 0}, "on_each_pair's_order": {"agree": 3, "disagree": 0}, "mean_difference": 1.67, "mean_absolute_difference_as_percent_of_the_mean_size": 3.0, "mean_absolute_difference_in_changes_between_members_as_percent_of_their_mean_size": 3.7}, "ωB97M-V in C-PCM against ωB97M-V": {"on_each_member's_sign": {"agree": 3, "disagree": 0}, "on_each_pair's_order": {"agree": 3, "disagree": 0}, "mean_difference": -2.67, "mean_absolute_difference_as_percent_of_the_mean_size": 1.1, "mean_absolute_difference_in_changes_between_members_as_percent_of_their_mean_size": 0.7}}}]}